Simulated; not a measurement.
{"formula": "ZrNiGe", "space_group": "P6_3mc", "property": "relaxed structure and formation energy", "method": {"name": "r²SCAN", "program": "dft", "known_error": "On alloys and other crystals with few anions or none in our tests, it missed measured formation enthalpies by 0.05 eV per atom and volumes by 1.5% on average. Its competing phases and elements may have used any of our builds. Put on one zero, their energies agreed within 0.13 meV per atom in nine of ten, but about one magnetic run in fifty ended in another state."}, "notes": ["A learned potential took the relaxation's first steps, and DFT finished it. No distortion of lower symmetry was looked for, except any that an order of spins or orbitals brings, so the crystal may be unstable against one.", "The hull is built from a list of measured and predicted phases of these elements, in the same method. Most of those were relaxed by a learned potential and then loosely by DFT, which in a few left the potential's cell as it was.", "In our tests the cohesive energies of 22 transition metals missed by 0.4 eV per atom on average, and a compound carries its elements' errors in proportion.", "The states at the Fermi level are averaged over about 0.1 eV.", "The formation energy is relative to ω-Zr (lower in r²SCAN than its usual form), ferromagnetic fcc Ni and diamond Ge."], "caution": "Some of these results are doubtful; see the notes after them.", "structure": {"cell": {"a": 4.09, "c": 6.574}, "sites": [["Zr", "2a", 0, 0, 0], ["Ni", "2b", "1/3", "2/3", 0.1668], ["Ge", "2b", "1/3", "2/3", 0.7659]], "relaxed_in": "r²SCAN", "before_relaxation": {"source": "a calculated one from the Alexandria database", "space_group": "P6_3mc", "cell": {"a": 4.132, "c": 6.569}, "sites": [["Zr", "2a", 0, 0, 0], ["Ni", "2b", "1/3", "2/3", 0.1719], ["Ge", "2b", "1/3", "2/3", 0.7657]]}}, "values": {"formation_energy_eV_per_atom": -0.824, "energy_above_hull_meV_per_atom": 31, "cohesive_energy_eV_per_atom": 5.57, "band_gap_eV": 0.0, "states_at_fermi_level_per_eV_per_atom": 0.2, "unenhanced_sommerfeld_coefficient_mJ_per_K2_per_mol_of_atoms": 0.47, "density_g_per_cm3": 7.76, "volume_Å3_per_atom": 15.88, "magnetic_order": "none", "dimensions_of_bonding": 3, "is_polar": true, "nearest_neighbours_Å": {"Ni–Ge": 2.45, "Zr–Ni": 2.6}, "neighbours": {"Zr": "6 Ni (3 at 2.60 and 3 at 3.22 Å), 6 Ge (3 at 2.82 and 3 at 2.94 Å) and 2 Zr at 3.29 Å", "Ni": "4 Ge (3 at 2.45 and 1 at 2.64 Å) and 6 Zr (3 at 2.60 and 3 at 3.22 Å)", "Ge": "4 Ni (3 at 2.45 and 1 at 2.64 Å) and 6 Zr (3 at 2.82 and 3 at 2.94 Å)"}, "lowest_mixture_of_other_formulas": [{"formula": "Zr2NiGe2", "space_group": "C2/m", "share_of_atoms": 0.5, "formation_energy_eV_per_atom": -0.845, "structure_is_from": "Alexandria"}, {"formula": "Zr3Ni4Ge4", "space_group": "Immm", "share_of_atoms": 0.367, "formation_energy_eV_per_atom": -0.759, "structure_is_by_analogy": true}, {"formula": "ZrNi3", "space_group": "P6_3/mmc", "share_of_atoms": 0.133, "formation_energy_eV_per_atom": -0.441, "structure_is_from": "the Materials Project"}], "energy_above_that_mixture_meV_per_atom": -65}, "notes_on_the_results": {"notes": ["The crystal lies 31 meV per atom above another structure of this formula, one built by analogy with a form of ZrNiSn, in space group F-43m. That structure has a formation energy of −0.855 eV per atom and 16.8 Å³ per atom, and is listed with 3 atoms in its primitive cell. On its own mesh of k-points, that structure's gap is 0.8 eV in r²SCAN (a full calculation, which looks between those k-points, may find it up to 1 eV narrower, or closed).", "Another structure of this formula, one from the Materials Project in space group Pnma, lies 2 meV per atom above the crystal, which counts as a tie, and its volume is about 2% smaller.", "No lower state came from starting with parallel spins.", "It has no gap, as the valence and conduction bands overlap, by at least 0.52 eV."]}, "run_times": {"relaxation_and_ground_state": ["The learned potential PET-OMat, first guess at the structure, which DFT may not use (6 atoms): 6 s on 4 vCPUs (AMD EPYC).", "r²SCAN single point, 5 runs (6 atoms): from 9 s (486 k-points, light settings) to 18 s (486 k-points, spin-polarised, light settings) on 4 vCPUs (Intel Xeon), summing to 69 s.", "r²SCAN relaxation (6 atoms, 486 k-points, 5 steps): 21 s on 4 vCPUs (Intel Xeon).", "r²SCAN single point with band energies, 3 runs (6 atoms, 600 k-points): from 10 s (bands at 6 k-points) to 27 s (bands at 188 k-points) on 4 vCPUs (Intel Xeon), summing to 52 s.", "r²SCAN single point with band energies (6 atoms, 600 k-points, bands at 607 k-points): 20 s on 16 vCPUs (Intel Xeon).", "Together these used 15 vCPU-minutes."]}}